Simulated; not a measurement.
{"series": "dissociative adsorption, as the face changes (reaction: GeH₄(g) → GeH₃* + H*; crystal: Si; cover of the other sites: H; site's atoms: Ge and Ge)", "what_changes": "the face", "about": "These values are gathered from the members' own records, and the series may have further members that aren't given here. A pair of members is compared in the methods that have both. The methods disagree on it if two put it in opposite orders, each by more than any stated margin, and it's otherwise too close to tell if one is within that margin. Signs are counted likewise. A percentage is null where the mean size is within the margin. Agreement between methods doesn't show that they're right.", "quantities": [{"quantity": "the barrier from the lowest earlier minimum on the surface to the saddle, in eV", "methods_and_checks": [{"for": ["(001)-2×1 with rebonded SB steps, at two neighbouring rebonded atoms at a step's foot (bare Ge and bare Ge)"], "about": "Plane-wave PAW DFT on slabs in the DFT code, with no zero-point terms. A learned potential proposed the structures, r²SCAN+rVV10 converged them, and any other method is a single point on those. This sort of step missed our check against measurements. Against 3 measured activation energies of hydrides' and HCl's sticking on Si(001) and Ge(001), with zero-point terms added and the lowest of our mechanisms for each, r²SCAN+rVV10 was off by 0.33 eV on average (98% of their mean size), and too low in each. On the same structures the error was 0.26 eV (77%) in HSE06-D3(BJ), 0.21 eV (62%) in rev-vdW-DF2, 0.19 eV (57%) in RPBE. An apparent activation energy of sticking is only a rough measure of the saddle's energy from the gas. RPBE has no dispersion term, so can put a state that dispersion binds, as it does a large adsorbed molecule, far too high. The methods' agreement is therefore also counted without it."}, {"for": ["(001)-2×1, at the two atoms of one dimer (bare Ge and bare Ge)", "(110), at two bonded surface atoms (bare Ge and bare Ge)"], "about": "Plane-wave PAW DFT on slabs in the DFT code, with no zero-point terms. A learned potential proposed the structures, r²SCAN+rVV10 converged them, and any other method is a single point on those. This sort of step missed our check against measurements. Against 3 measured activation energies of hydrides' and HCl's sticking on Si(001) and Ge(001), with zero-point terms added and the lowest of our mechanisms for each, r²SCAN+rVV10 was off by 0.33 eV on average (98% of their mean size), and too low in each. On the same structures the error was 0.26 eV (77%) in HSE06-D3(BJ), 0.21 eV (62%) in rev-vdW-DF2, 0.19 eV (57%) in RPBE. An apparent activation energy of sticking is only a rough measure of the saddle's energy from the gas. RPBE has no dispersion term, so can put a state that dispersion binds, as it does a large adsorbed molecule, far too high. The methods' agreement is therefore also counted without it. A value “on a cluster” is a hybrid's on the slab, corrected to the named method on a cluster that is cut from it, and so isn't independent of that hybrid's."}], "members": [{"member": "(001)-2×1 with rebonded SB steps, at two neighbouring rebonded atoms at a step's foot (bare Ge and bare Ge)", "r²SCAN+rVV10": 0.11, "HSE06-D3(BJ)": 0.16, "rev-vdW-DF2": 0.14, "RPBE": 0.13}, {"member": "(001)-2×1, at the two atoms of one dimer (bare Ge and bare Ge)", "r²SCAN+rVV10": 0.55, "CCSD(T) on a cluster": 0.71, "HSE06-D3(BJ)": 0.59, "rev-vdW-DF2": 0.61, "RPBE": 0.63, "ωB97M-V": 0.76}, {"member": "(110), at two bonded surface atoms (bare Ge and bare Ge)", "r²SCAN+rVV10": 0.76, "CCSD(T) on a cluster": 0.88, "HSE06-D3(BJ)": 0.81, "rev-vdW-DF2": 0.83, "RPBE": 0.8, "ωB97M-V on a cluster": 0.92}], "agreement": {"margin": 0.03, "all methods but RPBE and CCSD(T) on a cluster and ωB97M-V on a cluster": {"on_each_member's_sign": {"agree": 3, "disagree": 0}, "on_each_pair's_order": {"agree": 3, "disagree": 0}}, "all methods": {"on_each_member's_sign": {"agree": 3, "disagree": 0}, "on_each_pair's_order": {"agree": 3, "disagree": 0}}, "HSE06-D3(BJ) against r²SCAN+rVV10": {"on_each_member's_sign": {"agree": 3, "disagree": 0}, "on_each_pair's_order": {"agree": 3, "disagree": 0}, "mean_difference": 0.0467, "mean_absolute_difference_as_percent_of_the_mean_size": 9.9, "mean_absolute_difference_in_changes_between_members_as_percent_of_their_mean_size": 1.5}, "rev-vdW-DF2 against r²SCAN+rVV10": {"on_each_member's_sign": {"agree": 3, "disagree": 0}, "on_each_pair's_order": {"agree": 3, "disagree": 0}, "mean_difference": 0.0533, "mean_absolute_difference_as_percent_of_the_mean_size": 11.3, "mean_absolute_difference_in_changes_between_members_as_percent_of_their_mean_size": 6.2}, "RPBE against r²SCAN+rVV10": {"on_each_member's_sign": {"agree": 3, "disagree": 0}, "on_each_pair's_order": {"agree": 3, "disagree": 0}, "mean_difference": 0.0467, "mean_absolute_difference_as_percent_of_the_mean_size": 9.9, "mean_absolute_difference_in_changes_between_members_as_percent_of_their_mean_size": 9.2}, "CCSD(T) on a cluster against r²SCAN+rVV10": {"on_each_member's_sign": {"agree": 2, "disagree": 0}, "on_each_pair's_order": {"agree": 1, "disagree": 0}, "mean_difference": 0.14, "mean_absolute_difference_as_percent_of_the_mean_size": 21.4, "mean_absolute_difference_in_changes_between_members_as_percent_of_their_mean_size": 19.0}}}, {"quantity": "the largest rise on the whole way from the reactants to the products, any desorption included, in eV", "methods_and_checks": [{"for": ["(001)-2×1 with rebonded SB steps, at two neighbouring rebonded atoms at a step's foot (bare Ge and bare Ge)"], "about": "Plane-wave PAW DFT on slabs in the DFT code, with no zero-point terms. A learned potential proposed the structures, r²SCAN+rVV10 converged them, and any other method is a single point on those. This sort of step missed our check against measurements. Against 3 measured activation energies of hydrides' and HCl's sticking on Si(001) and Ge(001), with zero-point terms added and the lowest of our mechanisms for each, r²SCAN+rVV10 was off by 0.33 eV on average (98% of their mean size), and too low in each. On the same structures the error was 0.26 eV (77%) in HSE06-D3(BJ), 0.21 eV (62%) in rev-vdW-DF2, 0.19 eV (57%) in RPBE. An apparent activation energy of sticking is only a rough measure of the saddle's energy from the gas. RPBE has no dispersion term, so can put a state that dispersion binds, as it does a large adsorbed molecule, far too high. The methods' agreement is therefore also counted without it."}, {"for": ["(001)-2×1, at the two atoms of one dimer (bare Ge and bare Ge)", "(110), at two bonded surface atoms (bare Ge and bare Ge)"], "about": "Plane-wave PAW DFT on slabs in the DFT code, with no zero-point terms. A learned potential proposed the structures, r²SCAN+rVV10 converged them, and any other method is a single point on those. This sort of step missed our check against measurements. Against 3 measured activation energies of hydrides' and HCl's sticking on Si(001) and Ge(001), with zero-point terms added and the lowest of our mechanisms for each, r²SCAN+rVV10 was off by 0.33 eV on average (98% of their mean size), and too low in each. On the same structures the error was 0.26 eV (77%) in HSE06-D3(BJ), 0.21 eV (62%) in rev-vdW-DF2, 0.19 eV (57%) in RPBE. An apparent activation energy of sticking is only a rough measure of the saddle's energy from the gas. RPBE has no dispersion term, so can put a state that dispersion binds, as it does a large adsorbed molecule, far too high. The methods' agreement is therefore also counted without it. A value “on a cluster” is a hybrid's on the slab, corrected to the named method on a cluster that is cut from it, and so isn't independent of that hybrid's."}], "members": [{"member": "(001)-2×1 with rebonded SB steps, at two neighbouring rebonded atoms at a step's foot (bare Ge and bare Ge)", "r²SCAN+rVV10": 0.11, "HSE06-D3(BJ)": 0.16, "rev-vdW-DF2": 0.14, "RPBE": 0.13}, {"member": "(001)-2×1, at the two atoms of one dimer (bare Ge and bare Ge)", "r²SCAN+rVV10": 0.55, "CCSD(T) on a cluster": 0.71, "HSE06-D3(BJ)": 0.59, "rev-vdW-DF2": 0.61, "RPBE": 0.68, "ωB97M-V": 0.76}, {"member": "(110), at two bonded surface atoms (bare Ge and bare Ge)", "r²SCAN+rVV10": 0.76, "CCSD(T) on a cluster": 0.88, "HSE06-D3(BJ)": 0.81, "rev-vdW-DF2": 0.83, "RPBE": 0.98, "ωB97M-V on a cluster": 0.92}], "agreement": {"margin": 0.03, "all methods but RPBE and CCSD(T) on a cluster and ωB97M-V on a cluster": {"on_each_member's_sign": {"agree": 3, "disagree": 0}, "on_each_pair's_order": {"agree": 3, "disagree": 0}}, "all methods": {"on_each_member's_sign": {"agree": 3, "disagree": 0}, "on_each_pair's_order": {"agree": 3, "disagree": 0}}, "HSE06-D3(BJ) against r²SCAN+rVV10": {"on_each_member's_sign": {"agree": 3, "disagree": 0}, "on_each_pair's_order": {"agree": 3, "disagree": 0}, "mean_difference": 0.0467, "mean_absolute_difference_as_percent_of_the_mean_size": 9.9, "mean_absolute_difference_in_changes_between_members_as_percent_of_their_mean_size": 1.5}, "rev-vdW-DF2 against r²SCAN+rVV10": {"on_each_member's_sign": {"agree": 3, "disagree": 0}, "on_each_pair's_order": {"agree": 3, "disagree": 0}, "mean_difference": 0.0533, "mean_absolute_difference_as_percent_of_the_mean_size": 11.3, "mean_absolute_difference_in_changes_between_members_as_percent_of_their_mean_size": 6.2}, "RPBE against r²SCAN+rVV10": {"on_each_member's_sign": {"agree": 3, "disagree": 0}, "on_each_pair's_order": {"agree": 3, "disagree": 0}, "mean_difference": 0.123, "mean_absolute_difference_as_percent_of_the_mean_size": 26.1, "mean_absolute_difference_in_changes_between_members_as_percent_of_their_mean_size": 30.8}, "CCSD(T) on a cluster against r²SCAN+rVV10": {"on_each_member's_sign": {"agree": 2, "disagree": 0}, "on_each_pair's_order": {"agree": 1, "disagree": 0}, "mean_difference": 0.14, "mean_absolute_difference_as_percent_of_the_mean_size": 21.4, "mean_absolute_difference_in_changes_between_members_as_percent_of_their_mean_size": 19.0}}}, {"quantity": "the saddle's energy from the gas, in eV", "methods_and_checks": [{"for": ["(001)-2×1 with rebonded SB steps, at two neighbouring rebonded atoms at a step's foot (bare Ge and bare Ge)"], "about": "Plane-wave PAW DFT on slabs in the DFT code, with no zero-point terms. A learned potential proposed the structures, r²SCAN+rVV10 converged them, and any other method is a single point on those. This sort of step missed our check against measurements. Against 3 measured activation energies of hydrides' and HCl's sticking on Si(001) and Ge(001), with zero-point terms added and the lowest of our mechanisms for each, r²SCAN+rVV10 was off by 0.33 eV on average (98% of their mean size), and too low in each. On the same structures the error was 0.26 eV (77%) in HSE06-D3(BJ), 0.21 eV (62%) in rev-vdW-DF2, 0.19 eV (57%) in RPBE. An apparent activation energy of sticking is only a rough measure of the saddle's energy from the gas. RPBE has no dispersion term, so can put a state that dispersion binds, as it does a large adsorbed molecule, far too high. The methods' agreement is therefore also counted without it."}, {"for": ["(001)-2×1, at the two atoms of one dimer (bare Ge and bare Ge)", "(110), at two bonded surface atoms (bare Ge and bare Ge)"], "about": "Plane-wave PAW DFT on slabs in the DFT code, with no zero-point terms. A learned potential proposed the structures, r²SCAN+rVV10 converged them, and any other method is a single point on those. This sort of step missed our check against measurements. Against 3 measured activation energies of hydrides' and HCl's sticking on Si(001) and Ge(001), with zero-point terms added and the lowest of our mechanisms for each, r²SCAN+rVV10 was off by 0.33 eV on average (98% of their mean size), and too low in each. On the same structures the error was 0.26 eV (77%) in HSE06-D3(BJ), 0.21 eV (62%) in rev-vdW-DF2, 0.19 eV (57%) in RPBE. An apparent activation energy of sticking is only a rough measure of the saddle's energy from the gas. RPBE has no dispersion term, so can put a state that dispersion binds, as it does a large adsorbed molecule, far too high. The methods' agreement is therefore also counted without it. A value “on a cluster” is a hybrid's on the slab, corrected to the named method on a cluster that is cut from it, and so isn't independent of that hybrid's."}], "members": [{"member": "(001)-2×1 with rebonded SB steps, at two neighbouring rebonded atoms at a step's foot (bare Ge and bare Ge)", "r²SCAN+rVV10": -0.18, "HSE06-D3(BJ)": -0.25, "rev-vdW-DF2": -0.31, "RPBE": 0.07}, {"member": "(001)-2×1, at the two atoms of one dimer (bare Ge and bare Ge)", "r²SCAN+rVV10": 0.22, "CCSD(T) on a cluster": 0.4, "HSE06-D3(BJ)": 0.16, "rev-vdW-DF2": 0.31, "RPBE": 0.68, "ωB97M-V": 0.37}, {"member": "(110), at two bonded surface atoms (bare Ge and bare Ge)", "r²SCAN+rVV10": 0.42, "CCSD(T) on a cluster": 0.54, "HSE06-D3(BJ)": 0.35, "rev-vdW-DF2": 0.53, "RPBE": 0.98, "ωB97M-V on a cluster": 0.52}], "agreement": {"margin": 0.03, "all methods but RPBE and CCSD(T) on a cluster and ωB97M-V on a cluster": {"on_each_member's_sign": {"agree": 3, "disagree": 0}, "on_each_pair's_order": {"agree": 3, "disagree": 0}}, "all methods": {"on_each_member's_sign": {"agree": 2, "disagree": 1}, "on_each_pair's_order": {"agree": 3, "disagree": 0}}, "HSE06-D3(BJ) against r²SCAN+rVV10": {"on_each_member's_sign": {"agree": 3, "disagree": 0}, "on_each_pair's_order": {"agree": 3, "disagree": 0}, "mean_difference": -0.0667, "mean_absolute_difference_as_percent_of_the_mean_size": 24.4, "mean_absolute_difference_in_changes_between_members_as_percent_of_their_mean_size": 1.7}, "rev-vdW-DF2 against r²SCAN+rVV10": {"on_each_member's_sign": {"agree": 3, "disagree": 0}, "on_each_pair's_order": {"agree": 3, "disagree": 0}, "mean_difference": 0.0233, "mean_absolute_difference_as_percent_of_the_mean_size": 40.2, "mean_absolute_difference_in_changes_between_members_as_percent_of_their_mean_size": 40.0}, "RPBE against r²SCAN+rVV10": {"on_each_member's_sign": {"agree": 2, "disagree": 1}, "on_each_pair's_order": {"agree": 3, "disagree": 0}, "mean_difference": 0.423, "mean_absolute_difference_as_percent_of_the_mean_size": 154.9, "mean_absolute_difference_in_changes_between_members_as_percent_of_their_mean_size": 51.7}, "CCSD(T) on a cluster against r²SCAN+rVV10": {"on_each_member's_sign": {"agree": 2, "disagree": 0}, "on_each_pair's_order": {"agree": 1, "disagree": 0}, "mean_difference": 0.15, "mean_absolute_difference_as_percent_of_the_mean_size": 46.9, "mean_absolute_difference_in_changes_between_members_as_percent_of_their_mean_size": 30.0}}}, {"quantity": "the adsorption energy, in eV", "methods_and_checks": [{"for": ["(001)-2×1 with rebonded SB steps, at two neighbouring rebonded atoms at a step's foot (bare Ge and bare Ge)"], "about": "Plane-wave PAW DFT on slabs in the DFT code, with no zero-point terms. A learned potential proposed the structures, r²SCAN+rVV10 converged them, and any other method is a single point on those. This sort of step missed our check against measurements. Against 3 measured activation energies of hydrides' and HCl's sticking on Si(001) and Ge(001), with zero-point terms added and the lowest of our mechanisms for each, r²SCAN+rVV10 was off by 0.33 eV on average (98% of their mean size), and too low in each. On the same structures the error was 0.26 eV (77%) in HSE06-D3(BJ), 0.21 eV (62%) in rev-vdW-DF2, 0.19 eV (57%) in RPBE. An apparent activation energy of sticking is only a rough measure of the saddle's energy from the gas. RPBE has no dispersion term, so can put a state that dispersion binds, as it does a large adsorbed molecule, far too high. The methods' agreement is therefore also counted without it."}, {"for": ["(001)-2×1, at the two atoms of one dimer (bare Ge and bare Ge)", "(110), at two bonded surface atoms (bare Ge and bare Ge)"], "about": "Plane-wave PAW DFT on slabs in the DFT code, with no zero-point terms. A learned potential proposed the structures, r²SCAN+rVV10 converged them, and any other method is a single point on those. This sort of step missed our check against measurements. Against 3 measured activation energies of hydrides' and HCl's sticking on Si(001) and Ge(001), with zero-point terms added and the lowest of our mechanisms for each, r²SCAN+rVV10 was off by 0.33 eV on average (98% of their mean size), and too low in each. On the same structures the error was 0.26 eV (77%) in HSE06-D3(BJ), 0.21 eV (62%) in rev-vdW-DF2, 0.19 eV (57%) in RPBE. An apparent activation energy of sticking is only a rough measure of the saddle's energy from the gas. RPBE has no dispersion term, so can put a state that dispersion binds, as it does a large adsorbed molecule, far too high. The methods' agreement is therefore also counted without it. A value “on a cluster” is a hybrid's on the slab, corrected to the named method on a cluster that is cut from it, and so isn't independent of that hybrid's."}], "members": [{"member": "(001)-2×1 with rebonded SB steps, at two neighbouring rebonded atoms at a step's foot (bare Ge and bare Ge)", "r²SCAN+rVV10": -0.29, "HSE06-D3(BJ)": -0.41, "rev-vdW-DF2": -0.45, "RPBE": -0.06}, {"member": "(001)-2×1, at the two atoms of one dimer (bare Ge and bare Ge)", "r²SCAN+rVV10": -0.33, "CCSD(T) on a cluster": -0.31, "HSE06-D3(BJ)": -0.43, "rev-vdW-DF2": -0.3, "RPBE": 0.05, "ωB97M-V": -0.38}, {"member": "(110), at two bonded surface atoms (bare Ge and bare Ge)", "r²SCAN+rVV10": -0.34, "CCSD(T) on a cluster": -0.35, "HSE06-D3(BJ)": -0.45, "rev-vdW-DF2": -0.3, "RPBE": 0.17, "ωB97M-V on a cluster": -0.4}], "agreement": {"margin": 0.03, "all methods but RPBE and CCSD(T) on a cluster and ωB97M-V on a cluster": {"on_each_member's_sign": {"agree": 3, "disagree": 0}, "on_each_pair's_order": {"agree": 0, "disagree": 2, "too_close_to_tell": 1}}, "all methods": {"on_each_member's_sign": {"agree": 1, "disagree": 2}, "on_each_pair's_order": {"agree": 0, "disagree": 3}}, "HSE06-D3(BJ) against r²SCAN+rVV10": {"on_each_member's_sign": {"agree": 3, "disagree": 0}, "on_each_pair's_order": {"agree": 1, "disagree": 0, "too_close_to_tell": 2}, "mean_difference": -0.11, "mean_absolute_difference_as_percent_of_the_mean_size": 34.4, "mean_absolute_difference_in_changes_between_members_as_percent_of_their_mean_size": 40.0}, "rev-vdW-DF2 against r²SCAN+rVV10": {"on_each_member's_sign": {"agree": 3, "disagree": 0}, "on_each_pair's_order": {"agree": 0, "disagree": 2, "too_close_to_tell": 1}, "mean_difference": -0.03, "mean_absolute_difference_as_percent_of_the_mean_size": 24.0, "mean_absolute_difference_in_changes_between_members_as_percent_of_their_mean_size": 400.0}, "RPBE against r²SCAN+rVV10": {"on_each_member's_sign": {"agree": 1, "disagree": 2}, "on_each_pair's_order": {"agree": 0, "disagree": 2, "too_close_to_tell": 1}, "mean_difference": 0.373, "mean_absolute_difference_as_percent_of_the_mean_size": 116.7, "mean_absolute_difference_in_changes_between_members_as_percent_of_their_mean_size": 560.0}, "CCSD(T) on a cluster against r²SCAN+rVV10": {"on_each_member's_sign": {"agree": 2, "disagree": 0}, "on_each_pair's_order": {"agree": 0, "disagree": 0, "too_close_to_tell": 1}, "mean_difference": 0.005, "mean_absolute_difference_as_percent_of_the_mean_size": 4.5, "mean_absolute_difference_in_changes_between_members_as_percent_of_their_mean_size": null}}}, {"quantity": "the reaction energy, in eV", "methods_and_checks": [{"for": ["(001)-2×1 with rebonded SB steps, at two neighbouring rebonded atoms at a step's foot (bare Ge and bare Ge)"], "about": "Plane-wave PAW DFT on slabs in the DFT code, with no zero-point terms. A learned potential proposed the structures, r²SCAN+rVV10 converged them, and any other method is a single point on those. This sort of step missed our check against measurements. Against 3 measured activation energies of hydrides' and HCl's sticking on Si(001) and Ge(001), with zero-point terms added and the lowest of our mechanisms for each, r²SCAN+rVV10 was off by 0.33 eV on average (98% of their mean size), and too low in each. On the same structures the error was 0.26 eV (77%) in HSE06-D3(BJ), 0.21 eV (62%) in rev-vdW-DF2, 0.19 eV (57%) in RPBE. An apparent activation energy of sticking is only a rough measure of the saddle's energy from the gas. RPBE has no dispersion term, so can put a state that dispersion binds, as it does a large adsorbed molecule, far too high. The methods' agreement is therefore also counted without it."}, {"for": ["(001)-2×1, at the two atoms of one dimer (bare Ge and bare Ge)", "(110), at two bonded surface atoms (bare Ge and bare Ge)"], "about": "Plane-wave PAW DFT on slabs in the DFT code, with no zero-point terms. A learned potential proposed the structures, r²SCAN+rVV10 converged them, and any other method is a single point on those. This sort of step missed our check against measurements. Against 3 measured activation energies of hydrides' and HCl's sticking on Si(001) and Ge(001), with zero-point terms added and the lowest of our mechanisms for each, r²SCAN+rVV10 was off by 0.33 eV on average (98% of their mean size), and too low in each. On the same structures the error was 0.26 eV (77%) in HSE06-D3(BJ), 0.21 eV (62%) in rev-vdW-DF2, 0.19 eV (57%) in RPBE. An apparent activation energy of sticking is only a rough measure of the saddle's energy from the gas. RPBE has no dispersion term, so can put a state that dispersion binds, as it does a large adsorbed molecule, far too high. The methods' agreement is therefore also counted without it. A value “on a cluster” is a hybrid's on the slab, corrected to the named method on a cluster that is cut from it, and so isn't independent of that hybrid's."}], "members": [{"member": "(001)-2×1 with rebonded SB steps, at two neighbouring rebonded atoms at a step's foot (bare Ge and bare Ge)", "r²SCAN+rVV10": -2.11, "HSE06-D3(BJ)": -2.25, "rev-vdW-DF2": -1.97, "RPBE": -1.59}, {"member": "(001)-2×1, at the two atoms of one dimer (bare Ge and bare Ge)", "r²SCAN+rVV10": -1.95, "CCSD(T) on a cluster": -2.04, "HSE06-D3(BJ)": -2.05, "rev-vdW-DF2": -1.64, "RPBE": -1.25, "ωB97M-V": -2.07}, {"member": "(110), at two bonded surface atoms (bare Ge and bare Ge)", "r²SCAN+rVV10": -1.88, "CCSD(T) on a cluster": -1.99, "HSE06-D3(BJ)": -1.99, "rev-vdW-DF2": -1.55, "RPBE": -1.05, "ωB97M-V on a cluster": -1.97}], "agreement": {"margin": 0.03, "all methods but RPBE and CCSD(T) on a cluster and ωB97M-V on a cluster": {"on_each_member's_sign": {"agree": 3, "disagree": 0}, "on_each_pair's_order": {"agree": 3, "disagree": 0}}, "all methods": {"on_each_member's_sign": {"agree": 3, "disagree": 0}, "on_each_pair's_order": {"agree": 3, "disagree": 0}}, "HSE06-D3(BJ) against r²SCAN+rVV10": {"on_each_member's_sign": {"agree": 3, "disagree": 0}, "on_each_pair's_order": {"agree": 3, "disagree": 0}, "mean_difference": -0.117, "mean_absolute_difference_as_percent_of_the_mean_size": 5.9, "mean_absolute_difference_in_changes_between_members_as_percent_of_their_mean_size": 17.4}, "rev-vdW-DF2 against r²SCAN+rVV10": {"on_each_member's_sign": {"agree": 3, "disagree": 0}, "on_each_pair's_order": {"agree": 3, "disagree": 0}, "mean_difference": 0.26, "mean_absolute_difference_as_percent_of_the_mean_size": 13.1, "mean_absolute_difference_in_changes_between_members_as_percent_of_their_mean_size": 82.6}, "RPBE against r²SCAN+rVV10": {"on_each_member's_sign": {"agree": 3, "disagree": 0}, "on_each_pair's_order": {"agree": 3, "disagree": 0}, "mean_difference": 0.683, "mean_absolute_difference_as_percent_of_the_mean_size": 34.5, "mean_absolute_difference_in_changes_between_members_as_percent_of_their_mean_size": 134.8}, "CCSD(T) on a cluster against r²SCAN+rVV10": {"on_each_member's_sign": {"agree": 2, "disagree": 0}, "on_each_pair's_order": {"agree": 1, "disagree": 0}, "mean_difference": -0.1, "mean_absolute_difference_as_percent_of_the_mean_size": 5.2, "mean_absolute_difference_in_changes_between_members_as_percent_of_their_mean_size": 28.6}}}]}